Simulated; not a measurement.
{"formula": "Ca4GeP4", "space_group": "P4_2/nmc", "property": "point defect", "of": {"defect": "Al on Ge's site"}, "method": {"name": "r²SCAN supercell at one k-point, searched from several starting structures in PBEsol, corrected for its size, and set against HSE06's band edges", "program": "VASP 6.6.1, with our DFT code for the band edges and the permittivity, and pydefect 0.10.1 for the correction", "known_error": "Twenty-four acceptors' levels were 0.26 eV from measured ones on average, and mostly too deep; formation energies were 0.5 eV off for Schottky and Frenkel pairs, nearly all in halides, and a like calculation of neutral oxygen vacancies was 0.8 eV off."}, "notes": ["Charges from +1 to −1 were calculated, in a supercell of 54 atoms whose images lie 10.4 Å apart. There, at one mean-value k-point, away from Γ, VASP relaxed nine defect structures with PBEsol, and then, with r²SCAN, the best at each charge that the defect held. A relaxation stops, often at its first step in the second functional, once it is predicted to gain under 4 meV more in the first or 8 meV in the second, and that gain is counted. One that runs out of steps may have up to 50 meV left. The size correction (after Kumagai and Oba) uses a static permittivity of 15.6 to 17.4 by axis, from our DFT code's perturbation theory with r²SCAN. That functional gives this crystal a direct gap of only 0.42 eV, so the permittivity is a rough one, from a coarse k-mesh that avoids the points of high symmetry.", "Only the nearest neighbours are listed, so longer bonds may be left out."], "caution": "Some of these results are doubtful; see the notes after them.", "structure": {"origin_choice": 2, "cell": {"a": 8.295, "c": 6.191}, "sites": [["Ca", "8g", 0.25, 0.0184, 0.5696], ["Ge", "2a", 0.75, 0.25, 0.75], ["P", "8g", 0.25, 0.517, 0.0369]], "relaxed_in": "r²SCAN", "starting_structure": "a calculated one from the Alexandria database"}, "values": {"host_band_gap_eV": 0.81, "stable_charges": [0, -1], "further_charges_may_be_stable": true, "transition_levels": [{"charges": "0/-1", "above_valence_band_eV": null, "below_conduction_band_eV": null}], "formation_energy_with_fermi_level_at_valence_band_top_eV": {"+1": 1.12, "0": null, "-1": 0.99}, "formation_energy_with_fermi_level_in_mid_gap_eV": 0.58, "growth_for_these_energies": {"favours_the_defect": "most", "chemical_potentials_from_elements_at_0_K_eV": {"Al": -1.24, "Ge": 0.0}, "in_equilibrium_with": ["the phases into which the crystal would decompose, in its place", "elemental Ge", "solid CaP from the Materials Project", "solid Ca₃AlP₃ (structure by analogy)"]}}, "ground_state": {"method": "r²SCAN", "program": "our DFT code", "energy_above_hull_meV_per_atom": 26, "magnetic_order": "none"}, "notes_on_the_results": {"notes": ["Aligned by the mean electrostatic potential, HSE06's valence-band top lies 0.26 eV below r²SCAN's, and its conduction-band bottom 0.12 eV above r²SCAN's, whose gap is 0.43 eV with the supercell's settings. Unless it is said below, a deep level stays put while those edges move, so its depth changes by that edge's shift.", "The level (0/−1) isn't settled: at a charge of 0, not every starting structure settled in the search for a distortion that traps its hole. It isn't known whether the defect can turn positive.", "At a charge of −1, it has 4 P at 2.36 Å, where Ge had 4 P at 2.34 Å.", "At a charge of +1 it or the atoms near it can rearrange, but the best such structure that was found misses being stable by 0.18 eV where it comes nearest: it has 4 P at 2.28 to 2.32 Å, where Ge had 4 P at 2.34 Å, and lies 0.3 Å off the site, and 2 P atoms have moved 0.7 to 0.8 Å off their sites, and two P have formed a bond of 2.37 Å.", "These energies put the crystal 21 meV per atom above its competing phases of other formulas, which is within the functional's error, so it is taken as level with them, which narrows the chemical potentials' range or fixes them.", "These further numbers aren't settled. With a calculated band mass of 1 free-electron masses, a hydrogen-like model would bind the hole at a charge of 0 by roughly 0.053 eV.", "These numbers aren't settled, and are only for information. With the Fermi level at the valence-band top, the formation energy came out at 0.94 eV or less at a charge of 0. A bound isn't a run's energy, but that of the next charge with a weakly bound carrier added.", "The remaining notes are on the crystal's structure and ground state.", "The crystal lies 26 meV per atom above another structure of this formula, one built by analogy with a form of Ca₄SiP₄, in space group P-43n.", "In r²SCAN, a gap as narrow as this crystal's is often half the real one, or less."]}, "run_times": {"this_property": ["Our DFT code, r²SCAN single point (18 atoms, 24 k-points): 12 s on 4 vCPUs (AMD EPYC).", "Our DFT code, HSE06 single point with band energies (18 atoms, 54 k-points, bands at 2 k-points): 2.9 min on 16 vCPUs (AMD EPYC).", "Our DFT code, r²SCAN single point with band energies (18 atoms, 54 k-points, bands at 4 k-points): 13 s on 4 vCPUs (AMD EPYC).", "Our DFT code, r²SCAN DFPT permittivity and Born charges with their ground state (18 atoms, 36 k-points): 2.4 min on 16 vCPUs (AMD EPYC).", "Our DFT code, r²SCAN DFPT Γ-point phonons with their ground state (18 atoms, 36 k-points): 11 min on 16 vCPUs (AMD EPYC).", "pydefect, finite-size charge corrections, 8 runs: 2 s each on 4 vCPUs (AMD EPYC), summing to 16 s.", "Its runs, timed or not, include those on the perfect crystal, and any on an element, but not those behind its hull of competing phases."]}}